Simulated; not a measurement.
{"title": "Na dissolved in NiSi", "series": ["Guests in NiSi, between the sites", "Guests in NiSi, on the Ni site", "Guests in NiSi, on the Si site", "Na in silicides, between the sites", "Na in silicides, on a metal's site", "Na in silicides, on a non-metal's site"], "method": "Plane-wave PAW DFT in our DFT code, in a neutral periodic cell of the ideal crystal, of fixed size, at 0 K, with no zero-point energy or spin–orbit coupling. The learned potential PET-MAD-S 1.6 proposed starting structures, and gives none of the values. r²SCAN relaxed them with quicker settings: a 2×2×2 k-mesh, a smearing of 0.2 eV, coarser grids, larger cores for a host's late metals, and plane waves that fade out around 390 eV. r²SCAN's energies are single points at those structures, on a 6×6×6 mesh (interpolated from a coarser one) with that cutoff at 510 eV and a search for lower electronic and magnetic states, and are extrapolated from a smearing of 0.1 eV to none. PBEsol, RPBE and optB86b-vdW gave single points on the coarse mesh, with spin only where r²SCAN has moments and with those structures stretched to each one's own lattice, and take r²SCAN's correction for the mesh.", "definitions": "A solution energy is that of putting one guest atom in the crystal, and is positive where that costs energy. The guest comes from body-centred cubic Na. A removed host atom goes to a reservoir at either of two limits. Each is where the host meets that pure element (face-centred cubic Ni; diamond-cubic Si) or, if that comes first, where the other element's vacancies cost nothing. Each method has its own limits, which are named as in r²SCAN. These are outer bounds, which ignore antisites, the host's other compounds and any that the guest would form. A relaxation volume is by how much the defect would swell the crystal at a fixed shape (which the bulk modulus also assumes), from the cell's pressure. The strain energy is roughly what that swelling would take off the solution energy, and hasn't been taken off. A route's highest saddle includes the making of any vacancy, and so is its activation energy in equilibrium, along its easiest direction. Routes and sites that aren't listed aren't compared, and may be lower.", "known_errors": "These solution energies haven't been checked against measurements. Interstitials' barriers in compounds haven't been checked against measurements. In compounds, activation energies were on average 51% off the measured ones, and 9 of 10 were too high. That misses our mark for the values. In tests, a final mesh 1.6 times as dense moved 9 solution energies by 0.03 eV on average (0.9% of their size, and 0.06 eV at most). Cells of twice the size moved 15 solution energies by 0.05 eV on average (1.4% of their size, and 0.19 eV at most). VASP in our DFT code's place moved 9 solution energies by 0.01 eV on average (0.3% of their size, and 0.03 eV at most).", "host": {"name": "NiSi", "structure": "MnP type", "space_group": "Pnma (62)", "r²SCAN lattice constants, Å": [5.113, 3.343, 5.57], "r²SCAN bulk modulus, GPa": 182, "supercell": "96 sites, at least 11.14 Å from their images", "formation energy, eV per atom": {"r²SCAN": -0.47, "PBEsol": -0.59, "RPBE": -0.46, "optB86b-vdW": -0.49}, "r²SCAN mean Bader charges, e": {"Ni": -0.53, "Si": 0.53}, "r²SCAN chemical potentials, in eV from the pure elements'": {"Ni-rich": {"Ni": 0.0, "Si": -0.95}, "Si-rich": {"Ni": -0.95, "Si": 0.0}}}, "sites": {"on the Ni site": {"solution energy, eV": {"against pure Ni": {"r²SCAN": 4.34, "PBEsol": 4.42, "RPBE": 4.16, "optB86b-vdW": 4.09}, "Ni-rich": {"r²SCAN": 4.34, "PBEsol": 4.42, "RPBE": 4.16, "optB86b-vdW": 4.09}, "Si-rich": {"r²SCAN": 3.39, "PBEsol": 3.24, "RPBE": 3.23, "optB86b-vdW": 3.11}}, "agreement": "r²SCAN, PBEsol, RPBE and optB86b-vdW put its value against pure Ni from 4.09 to 4.42 eV, a spread of 8% of r²SCAN's value.", "in r²SCAN": {"guest's nearest atoms' distances, Å": {"Si": [2.46, 2.5, 2.5, 2.6, 2.6, 2.67], "Ni": [2.62, 2.62, 2.63, 2.8]}, "guest's Bader charge, e": 0.73, "guest's Bader volume, Å³": 6.2, "guest's moment, μB": 0.0, "relaxation volume, Å³": 11.3, "those distances in the perfect crystal, Å": {"Si": [2.26, 2.31, 2.31, 2.36, 2.39, 2.39], "Ni": [2.65, 2.65, 2.69, 2.69]}, "guest's distance from the site, Å": 0.25, "largest move of a host atom, Å": 0.27, "strain energy of the fixed cell, eV": 0.06, "atoms around the guest (x y z from it, Å)": "Si 1.94 0.00 1.50; Si -1.65 -1.83 0.41; Si -1.65 1.84 0.41; Si 1.12 1.70 -1.61; Si 1.12 -1.70 -1.61; Ni 0.17 1.74 1.95; Ni 0.17 -1.75 1.95; Ni -2.47 0.00 -0.90; Si -0.83 0.00 -2.54; Ni 2.65 0.00 -0.88; Si -0.76 0.00 3.13; Ni 0.10 -3.24 -0.26; Ni 0.10 3.24 -0.25"}}, "on the Si site": {"solution energy, eV": {"against pure Si": {"r²SCAN": 1.99, "PBEsol": 2.47, "RPBE": 2.04, "optB86b-vdW": 2.0}, "Ni-rich": {"r²SCAN": 1.05, "PBEsol": 1.29, "RPBE": 1.12, "optB86b-vdW": 1.02}, "Si-rich": {"r²SCAN": 1.99, "PBEsol": 2.47, "RPBE": 2.04, "optB86b-vdW": 2.0}}, "agreement": "r²SCAN, PBEsol, RPBE and optB86b-vdW put its value against pure Si from 1.99 to 2.47 eV, a spread of 24% of r²SCAN's value.", "in r²SCAN": {"guest's nearest atoms' distances, Å": {"Ni": [2.46, 2.46, 2.52, 2.52, 2.53, 2.65], "Si": [2.76, 2.76, 2.95, 3.0, 3.12, 3.12]}, "guest's Bader charge, e": 0.75, "guest's Bader volume, Å³": 6.6, "guest's moment, μB": 0.0, "relaxation volume, Å³": 5.8, "those distances in the perfect crystal, Å": {"Ni": [2.26, 2.31, 2.31, 2.36, 2.39, 2.39], "Si": [2.65, 2.65]}, "guest's distance from the site, Å": 0.22, "largest move of a host atom, Å": 0.27, "strain energy of the fixed cell, eV": 0.02, "atoms around the guest (x y z from it, Å)": "Ni 1.09 -1.89 -1.14; Ni 1.09 1.89 -1.14; Ni -1.68 1.84 -0.40; Ni -1.68 -1.84 -0.40; Ni -1.75 0.00 1.83; Ni 0.94 0.00 2.48; Si 1.85 1.69 1.15; Si 1.84 -1.70 1.15; Si -2.51 0.00 -1.54; Si 2.53 0.00 -1.60; Si -0.69 1.70 -2.52; Si -0.69 -1.70 -2.52; Ni 0.89 0.00 -3.13; Si 0.01 3.30 0.25; Si 0.02 -3.30 0.25; Si -0.67 -1.64 2.98; Si -0.67 1.64 2.98"}}, "added, as an interstitial": {"solution energy, eV": {"r²SCAN": 4.05, "PBEsol": 4.21, "RPBE": 3.92, "optB86b-vdW": 3.88}, "agreement": "r²SCAN, PBEsol, RPBE and optB86b-vdW put it from 3.88 to 4.21 eV, a spread of 8% of r²SCAN's value.", "in r²SCAN": {"form": "The guest is on a site of Ni, 0.1 Å from its centre. An atom of Ni (2.5 Å from the guest) lies off the sites, 2.14 Å from an atom of Si.", "guest's nearest atoms' distances, Å": {"Si": [2.49, 2.53, 2.53, 2.69, 2.69, 2.74], "Ni": [2.53, 2.66, 2.69, 2.69, 2.78]}, "guest's Bader charge, e": 0.74, "guest's Bader volume, Å³": 6.3, "guest's moment, μB": 0.0, "relaxation volume, Å³": 23.9, "atoms around the guest (x y z from it, Å)": "Si -1.88 0.00 1.64; Ni -1.07 0.00 -2.29; Si 1.69 -1.81 0.55; Si 1.69 1.81 0.55; Ni 2.55 0.00 -0.75; Si -1.11 1.97 -1.45; Si -1.11 -1.97 -1.45; Ni -0.12 1.73 2.06; Ni -0.12 -1.74 2.06; Si 1.09 0.00 -2.52; Ni -2.71 0.00 -0.62; Ni -0.02 3.32 -0.07; Ni -0.02 -3.32 -0.07; Si 0.83 0.00 3.24", "strain energy of the fixed cell, eV": 0.28}}}, "compared": {"Ni-rich": {"lowest of these sites": {"r²SCAN": "Si site", "PBEsol": "Si site", "RPBE": "Si site", "optB86b-vdW": "Si site"}, "each route's highest saddle over the guest on its lowest site, eV": {"as an interstitial": {"r²SCAN": 4.86, "PBEsol": 4.76, "RPBE": 4.59, "optB86b-vdW": 4.83}, "by Si vacancies": {"r²SCAN": 2.17, "PBEsol": 2.39, "RPBE": 1.89, "optB86b-vdW": 2.18}}, "lowest of these routes": {"r²SCAN": "by Si vacancies", "PBEsol": "by Si vacancies", "RPBE": "by Si vacancies", "optB86b-vdW": "by Si vacancies"}}, "Si-rich": {"lowest of these sites": {"r²SCAN": "Si site", "PBEsol": "Si site", "RPBE": "Si site", "optB86b-vdW": "Si site"}, "each route's highest saddle over the guest on its lowest site, eV": {"as an interstitial": {"r²SCAN": 3.91, "PBEsol": 3.58, "RPBE": 3.67, "optB86b-vdW": 3.85}, "by Si vacancies": {"r²SCAN": 3.12, "PBEsol": 3.57, "RPBE": 2.82, "optB86b-vdW": 3.17}}, "lowest of these routes": {"r²SCAN": "by Si vacancies", "PBEsol": "by Si vacancies", "RPBE": "by Si vacancies", "optB86b-vdW": "by Si vacancies"}}}, "run_times": ["r²SCAN relaxation of the perfect supercell, in our DFT code (96 atoms): 26 s on 16 vCPUs (AMD EPYC).", "r²SCAN single points at the full cutoff, on the fine mesh with a search for lower electronic states, and on the coarse mesh, in our DFT code, 11 runs (96 to 97 atoms): 688 to 2,652 s each on 16 vCPUs (AMD EPYC, Intel Xeon, Intel Xeon 6975P-C).", "single points in PBEsol, RPBE, optB86b-vdW, in our DFT code, 4 runs (96 to 97 atoms): 66 to 736 s each on 8 vCPUs (AMD EPYC, Intel Xeon).", "relaxations of a reference crystal or molecule in each functional, in our DFT code, 8 runs (1 to 8 atoms): 6 to 66 s each on 8 vCPUs (AMD EPYC).", "a search for single sites' forms with the learned potential PET-MAD-S 1.6, which only proposes structures, 2 runs (96 atoms): 47 to 77 s each on 4 vCPUs (AMD EPYC).", "r²SCAN relaxations of one site, in our DFT code, 2 runs (96 atoms): 24 to 41 s each on 8 vCPUs (AMD EPYC).", "a search for forms and paths with the learned potential PET-MAD-S 1.6, which only proposes structures, 2 runs (97 atoms): 1,443 to 1,569 s each on 8 vCPUs (AMD EPYC).", "a stretch of the search for the lowest path, which is many r²SCAN relaxations and elastic bands, in our DFT code, 4 runs (97 atoms): 608 to 2,909 s each on 16 vCPUs (Intel Xeon)."]}